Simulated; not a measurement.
{"molecule": "Ru(MeCp)H", "what": "The cross section and rate for the ionisation of hydrido(methylcyclopentadienyl)ruthenium by electrons, with its polarisability, in the gas", "formula": "C6H8Ru", "ligands": {"MeCp": "methylcyclopentadienyl"}, "about": "Each species is calculated as one molecule in vacuum, in its lowest form found. Molecules are chosen to fill series, and some have never been made.", "series": ["The ions of M(MeCp)H, in the gas", "The ions of RuHX, in the gas", "The ions of Ru(MeCp)X, in the gas", "The ions of Ru(MeCp)₂₋ₙHₙ, in the gas"], "method": {"structure": "The lowest form found of the neutral, a singlet, from starts that the learned potential OrbMol-v2 proposed. It was relaxed in ωB97X-D3(BJ), in PySCF.", "cross_section": "The binary-encounter-Bethe (BEB) model of Kim and Rudd (Phys. Rev. A 50, 3954), a formula with no fitted constant, on the binding and kinetic energies of Hartree–Fock orbitals from PySCF 2.15.1. Those are in def2-TZVP. The level with the largest share (64%) of the orbital that ωB97X-D3(BJ)'s ion lacks is moved to ωB97M-V's vertical ionisation energy, as is any that lies above that, and the others keep Hartree–Fock's energies, which are often too deep. The rates depend strongly on those levels, so they're rougher than the peak. It's the total over all the ions that a collision gives, but leaves out excitation followed by autoionisation. Orbitals of like energies are listed together. Atoms beyond Ne have that basis uncontracted, and SBKJC core potentials, after Huo and Kim (Chem. Phys. Lett. 319, 576). Ionisation from those cores is left out.", "on_G₀W₀'s_levels": "The same sum, on ωB97X-D3(BJ)'s orbitals in that basis, with their binding energies from PySCF's G₀W₀ (density-fitted, by analytic continuation), and with no level moved. Each estimates a band of the photoelectron spectrum, without spin–orbit coupling, though beyond about 20 eV a real band often breaks up into satellites. Levels that DFT puts deeper than 40 eV only keep DFT's energies, and are marked so. A level's make-up is Löwdin's, in the free atoms' orbitals.", "dipole_and_polarisability": "ωB97M-V without its VV10 term, in PySCF, with all electrons in x2c-TZVPPall and diffuse functions. The polarisability is the electronic part alone, from the dipole in small static fields."}, "checks_against_measurements": ["On 1 measured peak cross section of a transition metal's compound, BEB on Hartree–Fock's levels is off by 0.30 Å² (2.0%), but that is too few to judge. BEB on G₀W₀'s levels is off by 9.7%.", "The rates, and the cross sections away from the peak, aren't checked.", "On 23 measured first photoelectron bands of transition metals' compounds (mostly closed shells), G₀W₀ is off by a mean of 0.25 eV (2.6%) and at most 0.7 eV, which passes the limit of 5% that was set beforehand. Their deeper levels aren't checked.", "On 16 measured polarisabilities (of hydrides, halides, three metallocenes and OsO4), ωB97M-V is off by a mean of 0.31 Å³ (3.6%), which passes the limit of 6% that was set beforehand, as do its trends. It had no case like this one, so this counts as unchecked."], "vertical_ionisation_energy_eV": {"ωB97M-V": 7.25, "PBE0-D3(BJ)": 7.16, "r²SCAN-D4": 7.14, "B2GP-PLYP-D3(BJ)": 7.32, "CCSD(T)": 7.38}, "Hartree–Fock_orbitals_[binding_eV,kinetic_eV,electrons]": [[8.5, 35.4, 2, "moved to the ionisation energy"], [9.7, 63.0, 2], [10.0, 37.9, 2], [10.1, 54.0, 2], [10.5, 55.1, 2], [11.1, 39.9, 2], [13.8, 34.7, 2], [14.0, 30.3, 2], [14.4, 38.5, 2], [15.1, 35.2, 2], [15.7, 33.5, 2], [15.9, 28.8, 2], [16.0, 25.3, 2], [18.9, 31.9, 2], [20.1, 33.4, 2], [20.6, 35.2, 2], [24.8, 39.1, 2], [26.6, 41.6, 2], [27.9, 38.3, 2], [32.1, 39.4, 2], [59.2, 59.6, 6], [86.6, 37.1, 2], [306.0, 435.9, 12]], "BEB_cross_section_Å²": {"8 eV": 0.199, "10 eV": 0.77, "12 eV": 2.05, "15 eV": 4.15, "20 eV": 8.18, "30 eV": 14.0, "50 eV": 18.7, "70 eV": 19.7, "100 eV": 19.1, "200 eV": 15.3, "500 eV": 9.01, "1000 eV": 5.47}, "its_peak": {"eV": 74, "Å²": 19.7}, "BEB_rate_coefficient_for_Maxwellian_electrons_m³_per_s": {"kT = 2 eV": {"value": 1.1e-15, "with_the_methods'_highest_and_lowest_ionisation_energies": [1.1e-15, 1.2e-15]}, "kT = 3 eV": {"value": 6.5e-15, "with_the_methods'_highest_and_lowest_ionisation_energies": [6.3e-15, 6.7e-15]}, "kT = 5 eV": {"value": 3.3e-14, "with_the_methods'_highest_and_lowest_ionisation_energies": [3.3e-14, 3.4e-14]}, "kT = 10 eV": {"value": 1.5e-13, "with_the_methods'_highest_and_lowest_ionisation_energies": [1.5e-13, 1.5e-13]}}, "on_G₀W₀'s_levels": {"G₀W₀_levels_[binding_eV,kinetic_eV,electrons,make-up]": [[7.3, 48.5, 2, "59% Ru 4d, 21% C 2p"], [7.6, 60.5, 2, "87% Ru 4d"], [7.9, 62.0, 2, "87% Ru 4d"], [9.1, 37.4, 2, "36% C 2p, 32% Ru 4d"], [9.9, 41.5, 2, "66% C 2p, 26% Ru 4d"], [10.4, 39.4, 2, "41% C 2p, 35% Ru 4d"], [12.8, 34.4, 4, "76% C 2p"], [13.1, 35.6, 2, "83% C 2p"], [13.9, 36.1, 2, "72% C 2p, 21% H 1s"], [14.3, 34.4, 2, "64% C 2p, 27% H 1s"], [14.8, 26.0, 2, "71% C 2p, 22% H 1s"], [14.8, 29.4, 2, "62% C 2p, 32% H 1s"], [17.1, 33.3, 2, "58% C 2p, 21% H 1s"], [18.0, 33.1, 2, "50% C 2p, 24% H 1s"], [18.3, 35.9, 2, "51% C 2p, 24% C 2s"], [21.7, 40.1, 2, "45% C 2s, 29% C 2p"], [22.8, 42.5, 2, "54% C 2s, 29% C 2p"], [24.1, 39.1, 2, "57% C 2s, 23% C 2p"], [27.1, 40.1, 2, "63% C 2s, 23% C 2p"], [51.8, 60.1, 4, "99% Ru 4p", "DFT's"], [52.8, 59.5, 2, "97% Ru 4p", "DFT's"], [75.6, 37.4, 2, "96% Ru 4s", "DFT's"], [280.1, 435.5, 12, "99% C 1s", "DFT's"]], "BEB_cross_section_Å²": {"8 eV": 0.219, "10 eV": 1.43, "12 eV": 3.11, "15 eV": 5.86, "20 eV": 10.7, "30 eV": 17.3, "50 eV": 22.3, "70 eV": 23.1, "100 eV": 22.3, "200 eV": 17.6, "500 eV": 10.3, "1000 eV": 6.21}, "its_peak": {"eV": 70, "Å²": 23.1}, "BEB_rate_coefficient_for_Maxwellian_electrons_m³_per_s": {"kT = 2 eV": 1.7e-15, "kT = 3 eV": 9.3e-15, "kT = 5 eV": 4.5e-14, "kT = 10 eV": 1.9e-13}, "agreement": "Its first level, at 7.29 eV, is within 1% of ωB97M-V's vertical ionisation energy without its spin–orbit shift. Its peak is 17% above that on Hartree–Fock's levels, and its rate at kT = 3 eV is 43% above theirs."}, "in_ωB97M-V": {"dipole_moment_D": 2.34, "mean_polarisability_Å³": 14.9}, "atoms_in_ωB97X-D3(BJ)_Å": "Ru 0.000 0.000 0.000; C -1.323 -1.211 -1.030; C -0.179 -0.935 -1.867; C -0.210 -0.231 -3.190; C 0.980 -1.533 -1.253; C 0.577 -2.079 -0.010; C -0.849 -1.891 0.143; H -2.354 -0.937 -1.251; H 0.733 0.308 -3.371; H -1.037 0.493 -3.228; H -0.349 -0.954 -4.011; H 1.993 -1.511 -1.652; H 1.232 -2.552 0.722; H -1.454 -2.241 0.979; H -1.119 1.062 0.614", "run_times": ["ωB97X-D3(BJ) relaxations of a neutral species, with its vibrations, and its single points in four functionals and with spin–orbit coupling, and its ions at that structure, its Hartree–Fock orbitals and its dipole in small fields, in PySCF (15 atoms): 968 s on 8 vCPUs (Intel Xeon).", "ωB97X-D3(BJ) single points of a neutral and its cation, with the neutral's Hartree–Fock orbitals and G0W0 levels, in PySCF (15 atoms): 78 s on 8 vCPUs (Intel Xeon)."]}